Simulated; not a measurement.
{"formula": "Au3SnP7", "space_group": "P2_1/m", "property": "lattice thermal conductivity", "of": {"temperature_K": 600}, "method": {"name": "the phonons' Boltzmann equation with three-phonon, four-phonon and isotope scattering, and wave-like tunnelling between branches, on forces from r²SCAN", "program": "The DFT code, phono3py 4.13 and FourPhonon 1.3, with our own scripts for the force constants", "known_error": "In our test of r²SCAN near 300 K on 7 crystals with such strongly damped phonons, it was typically a factor of 1.4 from the measured value, and mostly too low."}, "notes": ["The crystal is taken as perfectly ordered, and any mixing of its elements on one kind of site, as in a solid solution, would usually lower the conductivity, and greatly if their masses differ widely.", "The conductivity is a mean over directions, for the perfect lattice as it is at 0 K, whether or not that survives to this temperature.", "The force constants were fitted to the forces in 70 randomly displaced supercells, without the long-range forces of Born charges, for which the crystal's gap in r²SCAN is too narrow.", "The strongest bonds set the cubic forces' share, which says little of a loosely held atom.", "The carriers' medians are weighted by the heat that each mode carries, and that of the free path needn't be the product of the other two. These medians follow whichever modes still carry the heat, so more scattering can raise them.", "Branches are counted from the lowest at each wavevector.", "The phonons' mesh has 315 wavevectors, and a listed mode's share of the heat is that of all its equivalent wavevectors together. The modes nearest Γ also stand for the longer waves that the mesh misses, so their shares, and those of the lowest frequencies, depend on the mesh. The four-phonon rates are sampled at random, so the lifetime and share of a mode that is scattered mostly that way can be far off.", "Tunnelling between branches is in the conductivity, and is left out of the shares of the heat and of the medians.", "An element's sites are numbered in the order in which the structure lists them.", "Wavevectors q are in the reciprocal axes of the conventional cell.", "The values leave out spin–orbit coupling."], "caution": "Some of these results are doubtful; see the notes after them.", "values": {"conductivity_W_per_m_K": 0.74, "conductivity_by_axis_W_per_m_K": {"a": 0.68, "b": 0.76, "c": 0.7}, "principal_conductivities_W_per_m_K": [0.59, 0.76, 0.88], "isotopically_pure_conductivity_W_per_m_K": 0.74, "conductivity_in_100_nm_grains_W_per_m_K": 0.6, "conductivity_by_axis_within_one_100_nm_grain_W_per_m_K": {"a": 0.55, "b": 0.64, "c": 0.56}, "frequency_below_which_heat_is_carried_in_100_nm_grains_cm-1": {"50%": 39, "90%": 275}, "percent_of_heat_by_the_lowest_three_branches_in_100_nm_grains": 54, "lattice_thermal_diffusivity_mm2_per_s": 0.36, "isochoric_heat_capacity_MJ_per_m3_K": 2.06, "heat_carriers": {"median_free_path_nm": 16, "median_speed_km_per_s": 2.2, "median_lifetime_ps": 6.6, "percent_of_heat_capacity_that_carries_half_the_heat": 0.3}, "frequency_below_which_heat_is_carried_cm-1": {"50%": 31, "90%": 211}, "percent_of_heat_by_frequency_cm-1": {"0 to 50": 66, "50 to 100": 14, "100 to 150": 2, "150 to 200": 7, "200 to 250": 3, "250 to 300": 1, "300 to 350": 3, "over 350": 4}, "percent_of_heat_by_branch": {"1": 39, "2": 19, "3": 7, "4": 1, "5": 3, "6": 3, "7 to 66": 29}, "modes_that_carry_the_most_heat": [{"branch": 1, "at": "q = (1/9, 0, 0)", "equivalent_wavevectors": 2, "frequency_cm-1": 15, "speed_km_per_s": 2.7, "lifetime_ps": 63, "percent_of_heat": 7.7}, {"branch": 1, "at": "q = (0, 0, 1/7)", "equivalent_wavevectors": 2, "frequency_cm-1": 17, "speed_km_per_s": 2.2, "lifetime_ps": 53, "percent_of_heat": 5.6}, {"branch": 1, "at": "q = (0, 1/5, 0)", "equivalent_wavevectors": 2, "frequency_cm-1": 13, "speed_km_per_s": 2.2, "lifetime_ps": 63, "percent_of_heat": 5.0}, {"branch": 1, "at": "q = (1/9, 1/5, 0)", "equivalent_wavevectors": 4, "frequency_cm-1": 21, "speed_km_per_s": 2.8, "lifetime_ps": 15, "percent_of_heat": 3.6}, {"branch": 1, "at": "q = (0, 1/5, 1/7)", "equivalent_wavevectors": 4, "frequency_cm-1": 22, "speed_km_per_s": 2.7, "lifetime_ps": 13, "percent_of_heat": 3.2}, {"branch": 2, "at": "q = (1/9, 0, −1/7)", "equivalent_wavevectors": 2, "frequency_cm-1": 24, "speed_km_per_s": 2.9, "lifetime_ps": 17, "percent_of_heat": 3.0}, {"branch": 2, "at": "q = (1/9, 0, 0)", "equivalent_wavevectors": 2, "frequency_cm-1": 16, "speed_km_per_s": 2.5, "lifetime_ps": 21, "percent_of_heat": 2.2}, {"branch": 3, "at": "q = (0, 1/5, 0)", "equivalent_wavevectors": 2, "frequency_cm-1": 26, "speed_km_per_s": 3.6, "lifetime_ps": 9.7, "percent_of_heat": 2.1}], "heat_capacity_weighted_anharmonic_linewidth_percent_of_frequency": 5.3, "that_linewidth_without_four_phonon_scattering_percent": 3.2, "cubic_forces_at_classical_thermal_displacements_percent_of_harmonic": 24, "four_phonon_percent_of_heat_carrying_phonons_scattering": 19, "tunnelling_percent_of_conductivity": 20}, "structure": {"cell": {"a": 6.331, "b": 11.06, "c": 6.449, "beta": 108.72}, "sites": [["Au", "2e", 0.0715, 0.25, 0.3157], ["Au", "4f", 0.3146, 0.6, 0.6881], ["Sn", "2e", 0.69, 0.25, 0.9585], ["P", "2e", 0.2635, 0.25, 0.7146], ["P", "4f", 0.1653, 0.0788, 0.8337], ["P", "4f", 0.2004, 0.5882, 0.2908], ["P", "4f", 0.2812, 0.0917, 0.195]], "relaxed_in": "r²SCAN", "starting_structure": "a calculated one from the Materials Project"}, "ground_state": {"method": "r²SCAN", "program": "dft", "energy_above_hull_meV_per_atom": 0, "magnetic_order": "none"}, "notes_on_the_results": {"notes": ["The direction of the lowest principal value lies 34° from a.", "The conductivity would be 35% higher without four-phonon scattering, and unchanged in the relaxation-time approximation.", "Our own correction for the longest sound waves, which phono3py's mesh samples poorly, gives 15% of the conductivity.", "The grains' walls are taken to scatter every phonon. The conductivity in grains includes 0.15 W/(m K) of tunnelling, which was calculated again with the walls' scattering added to the modes' widths. The values by axis within one grain include tunnelling.", "Tunnelling isn't calculated again for the mean values without four-phonon scattering and with one isotope of each element, but is held at 0.15 W/(m K).", "By the fitted force constants, the lowest optical mode at Γ is 47 cm⁻¹, moving the atoms mostly along b, with 91% of its kinetic energy on Au (87% on Au2); and the lowest mode of the waves that double the cell, at q = (0, 1/2, 0), is 31 cm⁻¹, with 69% of its kinetic energy on Au (43% on Au2 and 26% on Au1), 18% on P and 13% on Sn. Under 40 cm⁻¹ the fit can be off by tens of cm⁻¹, and can hide a weak instability. A mode can be low because its atoms are heavy, so these shares needn't show which atom is held most loosely.", "At 600 K its phonons are strongly damped. Heat then also shifts their frequencies, which is left out, and can change the value by a third or more.", "A separate calculation of its harmonic spectrum, by frozen waves, found no imaginary mode at its own wavevectors.", "The remaining notes are on the crystal's structure and ground state.", "In r²SCAN, a gap as narrow as this crystal's is often half the real one, or less."]}, "run_times": {"this_property": ["Drawing of randomly displaced supercells: 2 s on 4 vCPUs (AMD EPYC).", "r²SCAN single point, 74 runs: from 20 s (66 atoms, 12 k-points) to 7.6 min (110 atoms, 48 k-points) on 16 vCPUs, summing to 72 min.", "phono3py and FourPhonon, phonon Boltzmann transport with three-phonon scattering and randomly sampled four-phonon processes, after a fit of force constants to given forces (22 atoms, 315 three-phonon q-points): 8.2 min on 16 vCPUs (AMD EPYC).", "Together these used 22 vCPU-hours."]}}